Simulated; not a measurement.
{"subject": "Segregation of O to the coincidence interface of Mo(110) with N-terminated WC-type TaN(0001)", "series": ["Guests at the coincidence interface of Mo(110) with N-terminated WC-type TaN(0001), in which the guest changes", "O at the interfaces of Mo (bcc), in which the other material or the faces that meet changes"], "method": "Plane-wave PAW r²SCAN, at a cutoff of 540 eV, with no spin–orbit coupling, zero-point energy or entropy. The periodic cell has 187 sites and one guest for every 1.05 nm² of the interface, 7.7 Å from its images. Its size is fixed, and its second interface, whose atoms are held, is 12.6 Å away across the Mo. The learned potential PET-MAD proposed forms at the interface from 106 starts. r²SCAN relaxed 7 of those forms, mostly the likeliest to be lowest. The perfect crystal, in a cell of 128 sites, was searched likewise. The starts had the guest both on sites and in holes, and an atom that it replaces goes to the perfect crystal. A guest beside a vacancy wasn't tried, and a large one may lie lower there. Nor was it tried on the sites of the TaN or inside that, where it may lie lower. Relaxations ran to 0.015 eV/Å, looser than the program's default, on 3 k-points with a Gaussian smearing of 0.25 eV. Each energy is a single point on 24 k-points, at a smearing of 0.15 eV, with a search for lower electronic states, extrapolated to no smearing. In those the program solves a few k-points and interpolates to the rest, which isn't its default, and the search's trials take a coarser mesh. The other cells' meshes are about as dense. The other methods are such single points on r²SCAN's lowest structures, scaled to their own volume of Mo: PBEsol (510 eV, lengths × 0.9932) and RPBE (510 eV, lengths × 1.008). Neighbours are an element's atoms up to 1.25 times as far as its nearest. A segregation energy is a form's energy less that of the guest's lowest form in the perfect crystal, so a negative one means that the interface binds it. Whether the guest would dissolve or precipitate isn't tested.", "known_errors": "In our tests on 6 cases at interfaces, twice the area moved the lowest segregation energy by 0.04 eV on average (8% of the mean size, and at most 0.11 eV), and the change in the work of separation by 0.07 eV on average (8% of the mean size, and at most 0.18 eV). Harder searches on other potentials found a form over 0.05 eV lower, in the bulk or at the interface, in none of 20 random cases, and on the faces in 4 of 20. None of those tests had a compound wire or SiO2. ", "lab_check": "Too few measurements could be compared to pass or fail our segregation energies at interfaces. Against the only one, a loosely measured enthalpy at Al's interface with Al₂O₃, r²SCAN bound the guest too weakly, by 57% of the measured size.", "clean_interface": {"method": "r²SCAN", "surface_cells_of_wire_and_partner": [15, 14], "angle_between_their_shortest_lattice_vectors_deg": 0.4, "wire_strain_percent": 0, "partner_principal_strains_percent": [1.4, -0.7], "wire_thickness_A": 12.6, "partner_thickness_A": 10.1, "wire_atoms_in_a_full_layer": 15, "wire_atoms_added_at_the_interface": -1, "wires_outer_layers": [{"atoms": 14, "spacing_from_the_partners_first_layer_A": 1.42}], "pairs_across_the_interface": {"Mo-N": {"shortest_A": 2.14, "within_2.7_A": {"pairs_per_nm2": 39.9, "mean_A": 2.22}}, "Mo-Ta": {"shortest_A": 2.81, "within_3.89_A": {"pairs_per_nm2": 13.3, "mean_A": 2.83}}}, "work_of_separation_J_m2": 5.68, "parted_face": "The faces keep the interface's own arrangement or number of atoms, so they aren't both perfect.", "work_of_adhesion_against_a_perfect_face_J_m2": 5.22, "work_of_parting_one_layer_within_the_wire_J_m2": 5.94, "found_by": "learned potentials' searches over translations and the number of the wire's atoms, with the lowest forms relaxed in r²SCAN. The orientation and termination were chosen, and the interface was kept sharp."}, "in_the_perfect_crystal": [{"form": "interstitial", "r²SCAN": {"nearest_site_of_the_clean_cell_A": 1.61, "guest_to_neighbours_A": {"Mo": [1.93, 1.93, 2.07, 2.07]}, "guest_Voronoi_volume_A3": 9.9, "largest_move_of_the_host_A": 0.32, "guest_Bader_charge_e": -1.27}}, {"form": "in place of Mo", "r²SCAN": {"site_without_the_guest": {"neighbours": "14 Mo at a mean 2.91 Å", "Voronoi_volume_A3": 15.6}, "guest_off_that_site_A": 1.3, "guest_to_neighbours_A": {"Mo": [2.03, 2.18, 2.18, 2.19, 2.19]}, "guest_Voronoi_volume_A3": 13.4, "largest_move_of_the_host_A": 0.18, "guest_Bader_charge_e": -1.2, "above_the_lowest_eV": 0.32}}], "at_the_interface": [{"form": "interstitial, 1.5 Å from the plane", "such_places_per_nm2": 0.95, "r²SCAN": {"nearest_site_of_the_clean_cell_A": 1.81, "guest_to_neighbours_A": {"Mo": [2.01, 2.05, 2.1, 2.15, 2.17], "N": [2.75, 2.78, 2.84]}, "guest_Voronoi_volume_A3": 10.2, "largest_move_of_the_host_A": 0.23, "guest_Bader_charge_e": -1.23, "segregation_energy_eV": -2.38}}, {"form": "interstitial, 1.5 Å from the plane", "such_places_per_nm2": 0.95, "r²SCAN": {"nearest_site_of_the_clean_cell_A": 1.82, "guest_to_neighbours_A": {"Mo": [2.01, 2.06, 2.11, 2.13, 2.14], "N": [2.77, 2.79, 2.83]}, "guest_Voronoi_volume_A3": 10.0, "largest_move_of_the_host_A": 0.23, "guest_Bader_charge_e": -1.24, "segregation_energy_eV": -2.35}}, {"form": "interstitial, 1.5 Å from the plane", "such_places_per_nm2": 0.95, "r²SCAN": {"nearest_site_of_the_clean_cell_A": 1.79, "guest_to_neighbours_A": {"Mo": [2.0, 2.04, 2.07, 2.17, 2.22], "N": [2.74, 2.77, 2.84]}, "guest_Voronoi_volume_A3": 10.3, "largest_move_of_the_host_A": 0.29, "guest_Bader_charge_e": -1.23, "segregation_energy_eV": -2.32}}, {"form": "interstitial, 1.5 Å from the plane", "such_places_per_nm2": 0.95, "r²SCAN": {"nearest_site_of_the_clean_cell_A": 1.83, "guest_to_neighbours_A": {"Mo": [2.02, 2.07, 2.09, 2.1, 2.18], "N": [2.78, 2.8, 2.81]}, "guest_Voronoi_volume_A3": 9.9, "largest_move_of_the_host_A": 0.27, "guest_Bader_charge_e": -1.24, "segregation_energy_eV": -2.26}}, {"form": "interstitial, 1.2 Å from the plane", "such_places_per_nm2": 0.95, "r²SCAN": {"nearest_site_of_the_clean_cell_A": 1.77, "guest_to_neighbours_A": {"Mo": [1.98, 2.01, 2.03, 2.04], "N": [2.59, 2.6, 2.7]}, "guest_Voronoi_volume_A3": 10.5, "largest_move_of_the_host_A": 0.25, "guest_Bader_charge_e": -1.19, "segregation_energy_eV": -2.16}}, {"form": "interstitial, 1.5 Å from the plane", "such_places_per_nm2": 0.95, "r²SCAN": {"nearest_site_of_the_clean_cell_A": 1.78, "guest_to_neighbours_A": {"Mo": [2.04, 2.07, 2.08, 2.08, 2.23], "N": [2.8, 2.8, 2.81]}, "guest_Voronoi_volume_A3": 9.9, "largest_move_of_the_host_A": 0.31, "guest_Bader_charge_e": -1.25, "segregation_energy_eV": -2.11}}], "lowest_form": {"segregation_energy_eV": {"r²SCAN": -2.38, "PBEsol": -2.19, "RPBE": -2.11}, "agreement": "The methods agree on the sign. In r²SCAN, PBEsol and RPBE the interface binds the guest. They span 0.27 eV, or 11% of the largest."}, "cohesion": {"method": "The cell is parted between its two materials by 13 Å of vacuum, with a dipole correction, and relaxed. The change in the work of separation is the guest's energy on the faces less that in its lowest form at the interface (Rice and Wang's measure), so a positive one strengthens it and a negative one embrittles it. This is ideal brittle parting, with no plasticity, and it matters only as far as the guest gathers there. r²SCAN relaxed 8 forms on the faces, all but one from the potential. The two materials stay joined at the cell's second interface.", "lab_check": "This sort missed its lab check, of the sign of a guest's effect on adhesion. With the guest in the lowest form that counted on either face, r²SCAN (in some cases r²SCAN+rVV10) had the right sign in 12 of 13 cases where it lowers a measured adhesion, and in 6 of 11 where it raises one (3 of 11 before we found values on oxides' faces unsound, and stopped counting them). With the guest kept on the wire's face those were 9 of 13 and 9 of 11. Most of the measurements are loose, and a bare face can be far more reactive than a real one.", "doubts": ["Some of these results are doubtful; see the notes after them."], "with_the_guest_on_the_face_of_the_wire": {"form": "added, 1.2 Å beyond the outermost plane of the face of Mo", "r²SCAN": {"guest_to_neighbours_A": {"Mo": [1.99, 2.0, 2.12]}, "largest_move_of_the_host_A": 0.12, "guest_Bader_charge_e": -1.14, "change_in_work_function_eV": 0.05, "segregation_energy_eV": -4.68}, "change_in_work_of_separation_eV_per_guest": {"r²SCAN": -2.3, "PBEsol": -2.39, "RPBE": -2.49}, "at_this_coverage": {"r²SCAN": {"J_m2": -0.35, "percent_of_the_clean_work": -6.2}}, "agreement": "The methods agree on the sign. In r²SCAN, PBEsol and RPBE it lowers the work of separation of the interface. They span 0.19 eV, or 8% of the largest."}, "with_the_guest_on_the_face_of_the_other_material": {"form": "added, on an atom of Ta that has come out through the N layer of the face of TaN", "r²SCAN": {"guest_to_neighbours_A": {"Ta": [1.72]}, "largest_move_of_the_host_A": 0.17, "guest_Bader_charge_e": -0.95, "change_in_work_function_eV": 1.86, "segregation_energy_eV": -3.39}, "change_in_work_of_separation_eV_per_guest": {"r²SCAN": -1.0, "PBEsol": -0.91, "RPBE": -1.56}, "at_this_coverage": {"r²SCAN": {"J_m2": -0.15, "percent_of_the_clean_work": -2.7}}, "agreement": "The methods agree on the sign. In r²SCAN, PBEsol and RPBE it lowers the work of this parting, which isn't the easiest. They span 0.65 eV, or 42% of the largest."}, "notes_on_the_results": {"doubts": ["Relaxed again without the guest, the host of the form on the Mo ends in another form, 1.39 eV below the clean parted cell in r²SCAN. The guest's energies there count from that host. If it takes that form only once the guest has gone, they're too high by as much.", "Relaxed again without the guest, the host of the form on the TaN ends in another form, 0.91 eV below the clean parted cell in r²SCAN. The guest's energies there count from that host. If it takes that form only once the guest has gone, they're too high by as much.", "In r²SCAN, on the faces, the cell without the guest is magnetic, which may be an artefact.", "So its faces are metastable, and the value of a guest that disturbs them is unsure by up to about 1.5 eV."]}}, "structure": {"about": "The lowest form at the interface, relaxed in r²SCAN, in Å, from the guest outwards. The interface is normal to z.", "cell": [[0.0, 7.718, 0.0], [-13.643, 0.0, 0.0], [0.611, 1.803, 22.695]], "atoms": "O 0.00 0.00 0.00; Mo -1.76 -0.61 0.75; Mo 0.45 1.86 0.73; Mo -0.08 -1.45 -1.52; Mo 1.55 -1.29 0.74; Mo -0.98 1.21 -1.51; N -1.26 1.07 2.20; Mo 1.82 1.33 -1.61; N 1.71 0.44 2.15; N -0.30 -1.74 2.23; Mo 2.70 -1.20 -1.60; Mo -0.58 -3.31 0.80; Mo -2.53 2.22 0.77; Mo -2.84 -1.35 -1.53; Mo 3.41 0.86 0.75; Mo 0.84 0.01 -3.77; Ta 0.39 1.55 3.57; Ta -1.56 -0.63 3.60; Ta 1.37 -1.22 3.57; N 0.71 3.27 2.22; N -3.20 -1.18 2.20; Mo -3.68 1.25 -1.48; N 2.69 -2.36 2.16; Mo -1.89 -0.01 -3.73; Mo 0.83 -3.91 -1.53; Mo 2.44 3.67 0.76; Mo -4.47 -0.10 0.77; Mo -0.08 2.57 -3.75; Mo -3.49 -2.82 0.78; Mo -1.90 -3.94 -1.51; Mo -0.99 -2.58 -3.76; Mo 4.39 -1.97 0.74; Ta -2.53 2.11 3.61; Mo 1.73 -2.54 -3.80; N -2.20 3.81 2.20; N -4.14 1.56 2.19; Ta 3.32 0.94 3.56; N 3.67 2.57 2.15; Mo 4.49 1.45 -1.57; Ta -0.59 -3.39 3.61; N 4.65 -0.21 2.14; Mo 3.57 0.04 -3.82; N -1.23 1.00 5.04; N 1.70 0.42 5.01; Mo 2.65 2.61 -3.80; Mo -2.81 2.57 -3.72; N -0.25 -1.76 5.04; Mo 3.58 -3.72 -1.59; Ta 2.35 3.72 3.58; Mo 5.39 -1.12 -1.53; Ta -4.48 -0.11 3.61; Ta -3.50 -2.86 3.62; Mo -5.53 -1.22 -1.47; Mo -3.74 -2.57 -3.73; Ta 4.31 -1.82 3.57; Mo -4.64 0.03 -3.72; N 0.72 3.19 5.03; Mo -5.42 2.59 0.75; N -3.17 -1.21 5.06; Mo -0.07 -1.25 -5.99; N 2.67 -2.34 5.01; Mo 5.33 2.98 0.74; Mo -0.98 1.31 -5.96; Mo -4.60 -3.85 -1.47; Mo 6.28 0.26 0.73; Mo 4.47 -2.51 -3.79; Mo 1.74 1.36 -6.02; N -6.08 -0.71 2.18; N -5.10 -3.44 2.19; Ta 0.40 1.53 6.47; N -2.21 3.76 5.06; Mo -2.80 -1.28 -5.93; Mo 2.65 -1.21 -6.02; Ta -1.55 -0.66 6.50; Ta 1.38 -1.23 6.46; N -4.15 1.54 5.05; N 5.64 -2.96 2.16; N 3.65 2.61 5.01; Mo -6.44 1.40 -1.47; N 4.63 -0.15 5.01; Mo -6.37 -2.42 0.75; Ta -5.44 2.63 3.60; Mo 5.38 2.64 -3.78; Mo -3.72 1.29 -5.91; Ta 5.28 3.14 3.57; Mo 0.83 -3.80 -6.01; Mo -5.55 2.61 -3.72; Ta 6.25 0.39 3.58; N 6.60 2.02 2.17; Ta -2.52 2.09 6.51; Ta 3.33 0.96 6.44; Mo 6.28 0.06 -3.76; Mo -1.89 -3.85 -5.95; Mo 6.30 -3.71 -1.49; Mo 4.46 1.34 -6.01; Ta -6.41 -2.35 3.59; Ta -0.58 4.29 6.49; Ta 2.35 3.72 6.45; Mo -6.46 -2.52 -3.73; Ta -4.47 -0.11 6.50; Ta -3.50 -2.87 6.52; N -6.09 -0.68 5.03; Ta 4.30 -1.79 6.44; Mo 3.55 -3.79 -6.03; N -5.12 -3.43 5.05; N 5.61 -2.90 5.01; N 1.71 0.41 7.87; N -1.22 0.98 7.92; N -0.24 -1.78 7.91; Mo 5.37 -1.24 -6.00; Mo -5.55 -1.27 -5.95; Mo 0.84 0.09 -8.26; Mo -1.92 0.03 -8.14; Mo -4.64 -3.85 -5.92; N 6.58 2.07 5.02; N 0.74 3.17 7.89; N 2.69 -2.35 7.88; N -3.18 -1.21 7.96; Mo -1.02 -2.52 -8.22; Mo -0.09 2.66 -8.26; Mo 1.75 -2.49 -8.28; Ta -5.44 2.64 6.48; Mo -6.46 1.31 -5.96; Ta 5.28 3.17 6.45; Mo -2.83 2.56 -8.12; Ta 6.25 0.42 6.46; Mo 3.58 0.07 -8.28; N -2.20 3.75 7.95; N 3.66 2.61 7.87; Mo 2.67 2.66 -8.27; N -4.15 1.56 7.94; N 4.63 -0.14 7.87; Mo -3.73 -2.62 -8.14; Mo -4.65 -0.08 -8.15; Ta -6.42 -2.33 6.47; Mo 6.27 -3.82 -5.97; Ta 0.45 1.51 9.35; Ta 1.42 -1.25 9.34; Ta -1.53 -0.67 9.41; Mo 4.49 -2.54 -8.27; Ta 3.34 0.94 9.32; Ta -2.51 2.09 9.42; N -6.10 -0.66 7.91; N 5.60 -2.89 7.88; Mo -5.56 2.48 -8.12; Mo 5.39 2.57 -8.25; Ta 2.38 3.70 9.32; Ta -0.54 4.28 9.38; Mo 6.30 -0.04 -8.24; N -5.13 4.31 7.93; Ta -4.50 -0.07 9.40; Ta 4.29 -1.81 9.32; Mo -0.05 -1.11 -10.37; Ta -3.51 -2.84 9.44; N 6.57 2.09 7.89; Mo -0.98 1.40 -10.35; N -1.11 0.96 10.63; Mo -6.44 -2.64 -8.20; Mo 1.75 1.56 -10.50; Mo -2.71 -1.23 -10.35; N -0.15 -1.78 10.64; N 1.77 0.40 10.64; Mo 2.71 -1.05 -10.52; Mo -3.65 1.16 -10.34; Mo 0.80 -3.67 -10.40; N 0.81 3.17 10.62; Ta 5.26 3.17 9.33; Ta -5.49 2.69 9.36; Ta 6.22 0.44 9.33; Mo -1.97 -3.81 -10.41; N 2.72 -2.41 10.70; N -3.23 -1.14 10.82; N -2.11 3.74 10.70; Mo 4.60 1.31 -10.52; Ta -6.46 -2.29 9.34; N 3.67 2.55 10.72; N 4.61 -0.17 10.73; N -4.27 1.66 10.76; Mo 3.65 -3.71 -10.52; Mo -5.36 -1.62 -10.43; Mo 5.54 -1.37 -10.51; Mo -4.63 -4.17 -10.29; Mo -6.28 1.03 -10.47; N -6.19 -0.60 10.74; N 5.55 -2.90 10.74; N 6.51 2.10 10.75; N -5.24 4.40 10.75; Mo 6.41 -4.02 -10.50"}, "run_times": ["relaxations with the learned potential PET-MAD, which propose the guest's sites, 4 runs (128 to 187 atoms): 157 to 770 s each on 16 vCPUs (AMD EPYC).", "r²SCAN relaxation, 4 runs (128 to 129 atoms): 162 to 492 s each on 8 vCPUs (AMD EPYC).", "r²SCAN single point, with a search for lower electronic states, in the DFT code, 12 runs (128 to 188 atoms): 34 to 226 s each on one H200.", "PBEsol stresses of the perfect crystal, for its lattice, in the DFT code (1 atoms): 5 s on 16 vCPUs (AMD EPYC).", "PBEsol single point, with a search for lower electronic states, in the DFT code, 9 runs (128 to 188 atoms): 31 to 50 s each on one H200.", "RPBE stresses of the perfect crystal, for its lattice, in the DFT code (1 atoms): 4 s on 16 vCPUs (AMD EPYC).", "RPBE single point, with a search for lower electronic states, in the DFT code, 9 runs (128 to 188 atoms): 19 to 64 s each on one H200.", "r²SCAN relaxation, 13 runs (187 to 188 atoms): 14 to 50 s each on one H200.", "r²SCAN relaxation, 8 runs (187 to 188 atoms): 346 to 748 s each on 16 vCPUs (AMD EPYC, Intel Xeon).", "r²SCAN single point, with a search for lower electronic states, in the DFT code, 3 runs (188 atoms): 1,176 to 2,076 s each on 16 vCPUs (AMD EPYC).", "r²SCAN relaxation, 2 runs (187 to 188 atoms): 40 to 42 s each on one H100.", "r²SCAN single point, with a search for lower electronic states, in the DFT code, 2 runs (187 to 188 atoms): 206 to 237 s each on one H100.", "PBEsol single point, with a search for lower electronic states, in the DFT code, 2 runs (187 to 188 atoms): 60 to 79 s each on one H100.", "RPBE single point, with a search for lower electronic states, in the DFT code, 2 runs (187 to 188 atoms): 64 to 68 s each on one H100."]}